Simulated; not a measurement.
{"formula": "NaTeBr4", "space_group": "Cccm", "property": "plasma frequency and Fermi velocity", "method": {"name": "r²SCAN+rVV10", "program": "The DFT code and BoltzTraP2 26.3.1", "known_error": "In our tests on 28 metals, its plasma frequencies missed the measured ones by 13% in the median and were mostly too high, most of all in the magnets Fe and FeSn, at 1.7 and 2.6 times the measured."}, "notes": ["BoltzTraP2 interpolated the bands from 4633 irreducible k-points. The sums over the Fermi surface are at 300 K, without spin–orbit coupling. The plasma frequency is Drude's, unscreened. All electrons are taken to have one mean free path λ, which isn't calculated. Correlations that make electrons heavier are left out."], "caution": "Some of these results are doubtful; see the notes after them.", "values": {"plasma_frequency_eV": 4.3, "rms_fermi_velocity_1e5_m_per_s": 12.7, "resistivity_times_mean_free_path_1e-16_ohm_m2": 33.9, "lowest_plasma_frequency_eV": 0.17, "highest_plasma_frequency_eV": 5.38, "resistivity_times_mean_free_path_along_best_axis_1e-16_ohm_m2": 21.6, "resistivity_times_mean_free_path_along_worst_axis_1e-16_ohm_m2": null}, "structure": {"cell": {"a": 7.995, "b": 11.521, "c": 8.18}, "sites": [["Na", "4a", 0, 0, 0.25], ["Te", "4e", 0.25, 0.25, 0], ["Br", "8h", 0, 0.2528, 0.25], ["Br", "8l", 0.2435, 0.4849, 0]], "relaxed_in": "r²SCAN+rVV10", "starting_structure": "a calculated one from the Alexandria database"}, "ground_state": {"method": "r²SCAN+rVV10", "program": "dft", "energy_above_hull_meV_per_atom": 47, "magnetic_order": "none"}, "notes_on_the_results": {"notes": ["The plasma frequency is 5.38 eV along c, 5.14 along a and 0.17 along b, with a root mean square of 4.30. On their own k-mesh, these sums have 0.14 states per eV and atom at the Fermi level.", "The resistivity times λ is 21.6 × 10⁻¹⁶ Ω m² along c, 23.6 along a and 22000 along b, with a harmonic mean of 33.9. A product of over 999 isn't given as a value, since it is only rough, and the k-mesh's noise can make it far too low.", "A plasma frequency under 0.2 eV may be mostly the k-mesh's noise.", "The remaining notes are on the crystal's structure and ground state.", "In our runs, under 1% of the halogen-rich crystals that began from a measured structure were metals without moments. So the real crystal may distort, split its valences or take moments, and have a gap, though HSE06 seldom opened one in such a metal's own structure."]}, "run_times": {"this_property": ["r²SCAN+rVV10 single point with band energies, 14 runs (12 atoms, 128 k-points): from 13 s (bands at 42 k-points) to 87 s (bands at 1,545 k-points) on 16 vCPUs (Intel Xeon), summing to 9.8 min.", "BoltzTraP2, band interpolation and Boltzmann transport, 5 runs (12 atoms, 2 bands): from 4 s (108 irreducible k-points) to 19 s (1,745 irreducible k-points) on 4 vCPUs (AMD EPYC), summing to 37 s.", "BoltzTraP2, band interpolation and Boltzmann transport (12 atoms, 2 bands, 4,633 irreducible k-points): 62 s on 32 vCPUs (Intel Xeon).", "Together these used 3.2 vCPU-hours."]}}